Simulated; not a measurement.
{"formula": "SrAuF6", "space_group": "C2/m", "property": "relaxed structure and formation energy", "method": {"name": "r²SCAN", "program": "our DFT code", "known_error": "On oxides and halides in our tests, it missed measured formation enthalpies by 0.07 eV per atom and volumes by 1% on average. Its competing phases and elements may have used any of our builds. Put on one zero, their energies agreed within 0.13 meV per atom in nine of ten, but about one magnetic run in fifty ended in another state."}, "notes": ["A learned potential took the relaxation's first steps, and DFT finished it. No distortion of lower symmetry was looked for, except any that an order of spins or orbitals brings, so the crystal may be unstable against one.", "The values with spin–orbit coupling rest on a further run, with no atom moved and the spins started along c. All the others leave it out. In our tests on six compounds, our DFT code and VASP differed by 0.01 eV per atom on average in the coupling's effect on the formation energy.", "The hull is built from a list of measured and predicted phases of these elements, in the same method. Most of those were relaxed by a learned potential and then loosely by DFT, which in a few left the potential's cell as it was.", "In our tests the cohesive energies of 22 transition metals missed by 0.4 eV per atom on average, and a compound carries its elements' errors in proportion.", "A label such as F1 counts that element's sites, in the structure's order.", "The formation energy is relative to fcc Sr (ferromagnetic in r²SCAN, unlike the real metal; the moments lower that metal by about 8 meV per Sr atom), fcc Au and F₂ molecules.", "Our list of phases has no other structure of this formula, so none was compared.", "Its gap is called direct or indirect in the zone of the magnetic cell, which is twice as large as the crystal's primitive cell and folds its bands.", "r²SCAN can choose the wrong magnetic order, or give one to a crystal that really has none."], "caution": "Some of these results are doubtful; see the notes after them.", "values": {"formation_energy_eV_per_atom": -2.262, "energy_above_hull_meV_per_atom": 39, "cohesive_energy_eV_per_atom": 3.57, "band_gap_eV": 0.86, "gap_is_direct": false, "least_direct_gap_eV": 0.94, "density_g_per_cm3": 5.81, "volume_Å3_per_atom": 14.24, "magnetic_order": "antiferromagnetic", "kind_of_order_is_decided_in_this_method": true, "net_moment_μB_per_formula_unit": 0.0, "formation_energy_with_spin_orbit_eV_per_atom": -2.286, "band_gap_with_spin_orbit_eV": 0.82, "dimensions_of_bonding": 3, "is_polar": false, "nearest_neighbours_Å": {"Au–F": 1.91, "Sr–F": 2.53}, "neighbours": {"Sr": "10 F (4 at 2.53, 2 at 2.67 and 4 at 2.71 Å)", "Au": "6 F (2 at 1.91 and 4 at 2.06 Å) [AuF₆ octahedron, angles 77 to 103°]", "F1": "1 Au at 1.91 Å and 1 Sr at 2.67 Å", "F2": "1 Au at 2.06 Å and 2 Sr at 2.53 and 2.71 Å"}, "shortest_distances_of_other_pairs_Å": {"Sr–Au": 3.54}, "lowest_mixture_of_other_formulas": [{"formula": "SrAu2F12", "space_group": "P-4m2", "share_of_atoms": 0.469, "formation_energy_eV_per_atom": -1.684, "structure_is_by_analogy": true}, {"formula": "SrAu2F8", "space_group": "I-4", "share_of_atoms": 0.344, "formation_energy_eV_per_atom": -2.085, "structure_is_by_analogy": true}, {"formula": "SrF2", "space_group": "Fm-3m", "share_of_atoms": 0.188, "formation_energy_eV_per_atom": -4.24, "structure_is_from": "the Materials Project"}], "energy_above_that_mixture_meV_per_atom": 39}, "structure": {"cell": {"a": 6.423, "b": 6.514, "c": 5.766, "beta": 109.18}, "sites": [["Sr", "2a", 0, 0, 0], ["Au", "2d", 0, 0.5, 0.5], ["F", "4i", 0.1987, 0, 0.4862], ["F", "8j", 0.1115, 0.3037, 0.7945]], "relaxed_in": "r²SCAN", "before_relaxation": {"source": "a calculated one from the Alexandria database", "space_group": "C2/m", "cell": {"a": 6.514, "b": 6.797, "c": 5.618, "beta": 107.39}, "sites": [["Sr", "2a", 0, 0, 0], ["Au", "2d", 0, 0.5, 0.5], ["F", "4i", 0.1997, 0, 0.4961], ["F", "8j", 0.113, 0.3067, 0.8008]]}}, "notes_on_the_results": {"notes": ["Through its 10 F, Sr shares faces with 2 Au, edges with 4 Sr, and corners with 4 Au. Through its 6 F, Au shares faces with 2 Sr, and corners with 4 Sr.", "Without a U, the gap in r²SCAN of a compound with moments on an open d shell can be several times too narrow."]}, "run_times": {"relaxation_and_ground_state": ["The learned potential PET-MAD, first guess at the structure, which DFT may not use (8 atoms): 11 s on 4 vCPUs (AMD EPYC).", "Our DFT code, r²SCAN single point, 9 runs: from 7 s (8 atoms, 100 k-points, spin-polarised) to 16 s (16 atoms, 60 k-points, spin-polarised, light settings) on 4 vCPUs, summing to 93 s.", "Our DFT code, r²SCAN single point, 7 runs (spin-polarised): from 6 s (16 atoms, 48 k-points, light settings) to 19 s (8 atoms, 360 k-points) on 16 vCPUs, summing to 69 s.", "Our DFT code, r²SCAN relaxation (8 atoms, 192 k-points, spin-polarised, 11 steps): 15 s on 16 vCPUs (AMD EPYC).", "Our DFT code, r²SCAN single point with band energies, 4 runs (16 atoms, spin-polarised): from 10 s (60 k-points, bands at 12 k-points) to 50 s (192 k-points, bands at 152 k-points) on 16 vCPUs, summing to 89 s.", "Our DFT code, r²SCAN+SOC single point with band energies (16 atoms, 60 k-points, bands at 12 k-points): 23 s on 16 vCPUs (AMD EPYC).", "Together these used 59 vCPU-minutes."]}}